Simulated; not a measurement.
{"formula": "Ti3NbZn8", "space_group": "P3m1", "property": "magnetic ground state among collinear orders", "method": {"name": "r²SCAN", "program": "dft", "known_error": "On metals with no moment on V to Ni or in an f shell in our tests, it told rightly whether a magnet has a net moment or is an antiferromagnet in 4 of 7, gave moments to 7 of 18 that have no magnetic order, and made weak magnets' moments several times too large. Its competing phases and elements may have used any of our builds. Put on one zero, their energies agreed within 0.13 meV per atom in nine of ten, but about one magnetic run in fifty ended in another state."}, "notes": ["The moments are spins alone, and a site's is that within a sphere whose radius is about 0.4 of its atom's shortest bond.", "A label such as Ti1 counts that element's sites, in the structure's order.", "r²SCAN can give a metal moments that are too large, or that the real one lacks, and can choose the wrong order."], "caution": "Some of these results are doubtful; see the notes after them.", "values": {"magnetic_order": "antiferromagnetic", "kind_of_order_is_decided_in_this_method": true, "net_moment_μB_per_formula_unit": 0.0, "site_moments_μB": {"Ti1": [0.97, -0.97], "Ti2": [1.1, -1.1], "Ti3": [1.01, -1.01], "Nb": [0.53, -0.53]}, "list_of_orders": [{"order": "the ground state's order (spins opposed in all of the Nb–Ti3 pairs at 2.94 Å, none of the Nb–Ti1 pairs at 3.09 Å, none of the Ti2–Ti3 pairs at 3.10 Å and none of the Nb–Ti1 pairs at 5.91 Å)", "energy_meV_per_magnetic_atom": -5.8}, {"order": "parallel spins", "energy_meV_per_magnetic_atom": 0}, {"order": "spins opposed in none of the Nb–Ti3 pairs at 2.94 Å, all of the Nb–Ti1 pairs at 3.09 Å, none of the Ti2–Ti3 pairs at 3.10 Å and all of the Nb–Ti1 pairs at 5.91 Å (0.2 μB on Nb)", "energy_meV_per_magnetic_atom": 0.7}]}, "structure": {"cell": {"a": 5.023, "c": 8.103}, "sites": [["Ti", "1a", 0, 0, 0], ["Ti", "1a", 0, 0, 0.3666], ["Ti", "1b", "1/3", "2/3", 0.5049], ["Nb", "1b", "1/3", "2/3", 0.8717], ["Zn", "1c", "2/3", "1/3", 0.4332], ["Zn", "1c", "2/3", "1/3", 0.934], ["Zn", "3d", 0.4947, 0.5053, 0.1852], ["Zn", "3d", 0.8383, 0.1617, 0.6842]], "relaxed_in": "r²SCAN", "starting_structure": "a calculated one from the Alexandria database"}, "ground_state": {"method": "r²SCAN", "program": "dft", "energy_above_hull_meV_per_atom": 21}, "notes_on_the_results": {"notes": ["By their coarse meshes of k-points, the list's energies can be several meV off.", "Spins are parallel out to 3.11 Å, and opposed in all of the Ti1–Ti3 pairs at 4.95 Å and in none at 5.01 Å. The spins form (001) layers 1.1 to 4.0 Å apart, three up and three down.", "This is the lowest state found from 33 collinear starts. The list's distances and energies, per Ti, are from rougher runs with fewer k-points, on the structure relaxed from parallel spins. With the two compared states relaxed and with the full k-points, this state lies 9.3 meV per Ti below parallel spins. The list leaves out further states, from +16.9 up."]}}